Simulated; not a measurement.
{"formula": "LiCdInCl6", "space_group": "P-31c", "property": "relaxed structure and formation energy", "method": {"name": "r²SCAN", "program": "dft", "known_error": "On oxides and halides in our tests, it missed measured formation enthalpies by 0.07 eV per atom and volumes by 1% on average. Its competing phases and elements may have used any of our builds. Put on one zero, their energies agreed within 0.13 meV per atom in nine of ten, but about one magnetic run in fifty ended in another state."}, "notes": ["A learned potential took the relaxation's first steps, and DFT finished it. No distortion of lower symmetry was looked for, except any that an order of spins or orbitals brings, so the crystal may be unstable against one.", "The hull is built from a list of measured and predicted phases of these elements, in the same method. Most of those were relaxed by a learned potential and then loosely by DFT, which in a few left the potential's cell as it was.", "The formation energy is relative to bcc Li, hcp Cd, tetragonal In and Cl₂ molecules.", "Our list of phases has no other structure of this formula, so none was compared.", "The gap of a halide in r²SCAN is typically 25 to 35% too narrow, by our tests."], "structure": {"cell": {"a": 6.396, "c": 11.664}, "sites": [["Li", "2c", "1/3", "2/3", 0.25], ["Cd", "2b", 0, 0, 0], ["In", "2d", "2/3", "1/3", 0.25], ["Cl", "12i", 0.0013, 0.3452, 0.6275]], "relaxed_in": "r²SCAN", "before_relaxation": {"source": "a calculated one from the Alexandria database", "space_group": "P-31c", "cell": {"a": 6.479, "c": 11.745}, "sites": [["Li", "2c", "1/3", "2/3", 0.25], ["Cd", "2b", 0, 0, 0], ["In", "2d", "2/3", "1/3", 0.25], ["Cl", "12i", 0.0011, 0.3459, 0.6277]]}}, "values": {"formation_energy_eV_per_atom": -1.514, "energy_above_hull_meV_per_atom": 27, "cohesive_energy_eV_per_atom": 2.94, "band_gap_eV": 3.08, "gap_is_direct": true, "least_direct_gap_eV": 3.08, "density_g_per_cm3": 3.59, "volume_Å3_per_atom": 22.95, "magnetic_order": "none", "dimensions_of_bonding": 3, "is_polar": false, "nearest_neighbours_Å": {"In–Cl": 2.53, "Li–Cl": 2.54, "Cd–Cl": 2.66}, "neighbours": {"Li": "6 Cl at 2.54 Å [LiCl₆ octahedron]", "Cd": "6 Cl at 2.66 Å [CdCl₆ octahedron]", "In": "6 Cl at 2.53 Å [InCl₆ octahedron]", "Cl": "1 In at 2.53 Å, 1 Li at 2.54 Å and 1 Cd at 2.66 Å"}, "shortest_distances_of_other_pairs_Å": {"Li–In": 3.69}, "lowest_mixture_of_other_formulas": [{"formula": "InCl3", "space_group": "C2/m", "share_of_atoms": 0.444, "formation_energy_eV_per_atom": -1.399, "structure_is_by_analogy": true}, {"formula": "Li2CdCl4", "space_group": "Imma", "share_of_atoms": 0.389, "formation_energy_eV_per_atom": -1.774, "structure_is_from": "the Materials Project"}, {"formula": "CdCl2", "space_group": "R-3m", "share_of_atoms": 0.167, "formation_energy_eV_per_atom": -1.378, "structure_is_from": "the Materials Project"}], "energy_above_that_mixture_meV_per_atom": 27}, "notes_on_the_results": {"notes": ["Through its 6 Cl, Li shares edges with 3 In, and corners with 6 Cd. Through its 6 Cl, Cd shares corners with 6 Li and 6 In. Through its 6 Cl, In shares edges with 3 Li, and corners with 6 Cd.", "No moments survive from a start with parallel spins.", "The band gap is direct, at Γ."]}, "run_times": {"relaxation_and_ground_state": ["The learned potential PET-MAD, first guess at the structure, which DFT may not use (18 atoms): 9 s on 4 vCPUs (Intel Xeon).", "r²SCAN single point, 2 runs (18 atoms): 34 s (144 k-points) and 36 s (32 k-points, spin-polarised) on 4 vCPUs (Intel Xeon).", "r²SCAN relaxation (18 atoms, 32 k-points, 5 steps): 25 s on 4 vCPUs (Intel Xeon).", "r²SCAN single point with band energies (18 atoms, 32 k-points, bands at 38 k-points): 8 s on 16 vCPUs (Intel Xeon).", "r²SCAN single point with band energies (18 atoms, 32 k-points, bands at 4 k-points): 14 s on 4 vCPUs (Intel Xeon).", "Together these used 10 vCPU-minutes."]}}